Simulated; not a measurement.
{"material": "amorphous Sn₅₃Zn₄₇ oxide", "nominal_atomic_percent": {"O": 60.47, "Sn": 20.95, "Zn": 18.58}, "how_its_cells_were_made": "The learned potential PET-MAD-S 1.6 cooled 6 melts of about 100 atoms (starting temperature 3100 to 3800 K) at 68 to 230 K/ps, with its pressure corrected to DFT's, to 45% of their starting temperature, and then to 300 K in a few ps. VASP, in r²SCAN+rVV10 without spin, then relaxed each glass's atoms and volume at 0 K. Springs kept the hot anions from pairing. So fast a quench leaves more disorder than a real glass has, and the composition may really crystallise or unmix.", "cells": 6, "density": {"method": "The volume that VASP's r²SCAN+rVV10 gave after the learned potential's quench.", "known_error": "It was 4% from the measured density (root mean square) in 45 oxide glasses and dense films.", "g_per_cm3": 6.2}, "thermal_conductivity": {"method": "Calculated by the harmonic theory of Allen and Feldman, in r²SCAN+rVV10 without spin, by our plane-wave PAW DFT code. That relaxed each cell's atoms again at its volume, to 0.003 eV/Å, and found its force constants by perturbation theory, at 500 eV and Γ. They were interpolated to 4×4×4 wavevectors, with the long-ranged forces of the Born charges. A mode's diffusivity sums its couplings to the others by the heat flux, and we gave that sum's delta function a Gaussian's standard deviation of 0.98 to 1 meV, which is four spacings of the lower half of the modes. The modes have Bose–Einstein statistics, and the structure is frozen at every temperature. Anharmonicity, the long free paths of sound waves, any electrons' heat and a film's interfaces are left out.", "known_error": "It usually reads low, and it failed its check on films. For about 55 bulk oxide glasses at room temperature, it gave a median 0.8 of the measured value, and 0.65 to 1.1 for eight in ten. About a quarter of those were measured as diffusivities, which we multiplied by our own heat capacities. For 19 oxide and nitride films the median was 0.8 too, but that range was 0.5 to 1.6, and it predicted the changes between one laboratory's films no better than assuming none. In–Zn and In–Ga–Zn oxides read 0.45 to 0.75, and no oxide of Hf or Zr could be checked. Other temperatures are nearly unchecked, and the cold values can be much lower still, as Si₃N₄'s was at 100 K.", "numerical_tests": "In tests on three to fourteen oxide cells each, other k-points, a higher cutoff or HSE06 moved the value at 300 K by under 2%. Twice the atoms moved Al₂O₃'s by 2%, and SiO₂'s by −1 ± 8%. VASP's force constants, with our own sum, agreed within 3% in two cells.", "cautions": ["Some of these results are doubtful; see the notes after them."], "at_300_k_w_per_m_k": 0.8, "its_standard_error_over_the_cells": 0.01, "by_cell_at_300_k_w_per_m_k": {"1": 0.779, "2": 0.846, "3": 0.814, "4": 0.81, "5": 0.757, "6": 0.797}, "thermal_diffusivity_at_300_k_mm2_per_s": 0.312, "by_temperature_w_per_m_k": {"100 K": 0.453, "150 K": 0.594, "200 K": 0.689, "250 K": 0.755, "300 K": 0.8, "400 K": 0.856, "500 K": 0.886, "600 K": 0.904}, "notes_on_the_results": {"cautions": ["In cell 4, some interpolated modes away from Γ are imaginary, and are left out."]}}, "minimum_thermal_conductivity": {"method": "Cahill and Pohl's formula, for comparison, with the speeds of sound from Voigt's averages of VASP's r²SCAN+rVV10 elastic constants. For those a learned potential proposed how the ions follow a strain.", "known_error": "For about 75 oxides and nitrides, the value at 300 K was a median 1.0 times the measured one, and 0.7 to 1.6 for eight in ten. Such cells' Young's moduli average about a fifth under the measured ones, so the speeds are probably a tenth low.", "longitudinal_and_transverse_speeds_km_per_s": [5.11, 2.58], "at_300_k_w_per_m_k": 0.94, "at_high_temperature_w_per_m_k": 1.1}, "thermodynamics": {"method": "Our harmonic sums over the same r²SCAN+rVV10 modes of our DFT code, at constant volume.", "known_error": "They weren't checked against measurements. They leave out anharmonicity, expansion, the glass transition and the configurational entropy.", "heat_capacity_j_per_g_k": {"100 K": 0.185, "150 K": 0.268, "200 K": 0.332, "250 K": 0.379, "300 K": 0.414, "400 K": 0.457, "500 K": 0.482, "600 K": 0.496}, "vibrational_entropy_at_300_k_j_per_k_and_mole_of_atoms": 21.4, "zero_point_energy_mev_per_atom": 64.3}, "vibrations": {"method": "Our sums over the same harmonic r²SCAN+rVV10 modes and Allen–Feldman diffusivities of our DFT code, with the cells pooled. A participation ratio is 1 where all atoms share a mode's energy equally.", "known_error": "They weren't checked against measurements. In four cells of various glasses, VASP's wavenumbers agreed within about 5 cm⁻¹ (root mean square). So small a cell describes the lowest band poorly, and overstates a localised mode's participation ratio.", "columns": ["per cent of the modes", "their mean diffusivity in mm²/s", "per cent of the conductivity at 300 K", "their mean participation ratio at Γ", "per cent of the infrared intensity at Γ, by the Born charges of every cell"], "by_wavenumber_per_cm": {"0 to 50": [1.8, 0.812, 6.1, 0.17, 0.3], "50 to 100": [8.6, 0.461, 16.3, 0.28, 1.2], "100 to 150": [11.9, 0.403, 19.2, 0.33, 2.4], "150 to 200": [10.0, 0.387, 15.2, 0.38, 4.0], "200 to 250": [9.2, 0.323, 11.2, 0.39, 5.9], "250 to 300": [7.7, 0.241, 6.7, 0.39, 7.0], "300 to 350": [6.2, 0.196, 4.1, 0.32, 9.0], "350 to 400": [5.6, 0.188, 3.4, 0.23, 11.0], "400 to 450": [5.4, 0.206, 3.3, 0.23, 14.3], "450 to 500": [6.2, 0.238, 4.0, 0.25, 11.9], "500 to 550": [6.2, 0.222, 3.5, 0.24, 10.2], "550 to 600": [5.7, 0.213, 2.8, 0.22, 7.3], "600 to 650": [5.1, 0.204, 2.2, 0.2, 6.1], "650 to 700": [4.7, 0.162, 1.4, 0.15, 4.9], "700 to 750": [3.4, 0.105, 0.6, 0.11, 2.7], "750 to 800": [1.7, 0.045, 0.1, 0.05, 1.1], "800 to 850": [0.3, 0.015, 0.0, 0.02, 0.4], "850 to 900": [0.1, 0.005, 0.0, 0.02, 0.1], "900 to 950": [0.1, 0.009, 0.0, 0.01, 0.1]}}, "dielectric_response": {"method": "Perturbation theory in r²SCAN+rVV10 by our DFT code, on a shifted 2×2×2 mesh, with the ions' part from the harmonic modes at Γ. One soft mode can dominate that part in a cell, so these are medians over every cell.", "known_error": "These weren't themselves checked against measurements. In 356 oxide cells both constants were a median 2% above those of a method in VASP, whose static constant erred by about 25% against measured oxides. That one was 1.6 to 1.8 times too high for five of nine films with much La or Zr, and only 0.4 to 0.6 of the four highest measured constants, those of Nb₂O₅, SrTa₂O₆, LaLuO₃ and a bismuth borate.", "electronic_dielectric_constant": 4.23, "static_dielectric_constant": 15.0, "mean_born_charges_e": {"O": -2.06, "Sn": 4.0, "Zn": 2.2}}, "notes_on_the_results": {"remarks": ["1 of the 6 melts showed Bragg peaks at first, and ended amorphous only when cooled again, faster."]}, "run_times": ["r²SCAN+rVV10 relaxation, perturbation theory with a field and Allen–Feldman sums in our DFT code, 6 runs (99 to 101 atoms): 593 to 771 s each on 16 vCPUs (AMD EPYC, Intel Xeon)."]}